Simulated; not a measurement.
{"formula": "ScP2O7", "space_group": "P2_1", "property": "relaxed structure and formation energy", "method": {"name": "r²SCAN", "program": "dft", "known_error": "On oxides and halides in our tests, it missed measured formation enthalpies by 0.07 eV per atom and volumes by 1% on average. Its competing phases and elements may have used any of our builds. Put on one zero, their energies agreed within 0.13 meV per atom in nine of ten, but about one magnetic run in fifty ended in another state."}, "notes": ["The hull is built from a list of measured and predicted phases of these elements, in the same method. Most of those were relaxed by a learned potential and then loosely by DFT, which in a few left the potential's cell as it was.", "In our tests the cohesive energies of 22 transition metals missed by 0.4 eV per atom on average, and a compound carries its elements' errors in proportion.", "A label such as P1 counts that element's sites, in the structure's order.", "The formation energy is relative to hcp Sc (ferromagnetic in r²SCAN, unlike the real metal; the moments lower that metal by about 40 meV per Sc atom), black P (measured enthalpies usually start from red P or else from white P, which lies higher) and O₂ molecules.", "Our list of phases has no other structure of this formula, so none was compared.", "By the formula's charges, its anions' p bands have holes, which r²SCAN tends to spread too far. A real crystal would probably trap those, on single anions or between two, and so have a wider gap.", "r²SCAN can choose the wrong magnetic order, or give one to a crystal that really has none."], "caution": "Some of these results are doubtful; see the notes after them.", "structure": {"cell": {"a": 5.149, "b": 8.455, "c": 7.113, "beta": 105.36}, "sites": [["Sc", "2a", 0.2061, 0, 0.231], ["P", "2a", 0.262, 0.2606, 0.6169], ["P", "2a", 0.3838, 0.6838, 0.0068], ["O", "2a", -0.0317, 0.8274, 0.3111], ["O", "2a", 0.1631, 0.1606, 0.438], ["O", "2a", 0.1534, 0.5658, 0.9671], ["O", "2a", 0.281, 0.8503, 0.0133], ["O", "2a", 0.4294, 0.1419, 0.7808], ["O", "2a", 0.4492, 0.3935, 0.5932], ["O", "2a", 0.4498, 0.1624, 0.1375]], "relaxed_in": "r²SCAN", "before_relaxation": {"source": "a calculated one from the Materials Project", "space_group": "P2_1", "cell": {"a": 5.102, "b": 8.404, "c": 7.233, "beta": 110.54}, "sites": [["Sc", "2a", 0.208, 0, 0.2212], ["P", "2a", 0.2058, 0.2765, 0.5796], ["P", "2a", 0.4087, 0.6713, 0.0338], ["O", "2a", 0.0448, 0.8282, 0.3656], ["O", "2a", 0.1265, 0.1877, 0.3846], ["O", "2a", 0.1961, 0.5351, 0.9885], ["O", "2a", 0.2668, 0.8325, 0.0233], ["O", "2a", 0.3833, 0.1462, 0.7409], ["O", "2a", 0.3928, 0.4218, 0.5876], ["O", "2a", 0.4137, 0.1606, 0.0978]]}}, "values": {"formation_energy_eV_per_atom": -2.572, "energy_above_hull_meV_per_atom": 125, "cohesive_energy_eV_per_atom": 5.64, "band_gap_eV": 0.12, "gap_is_direct": false, "least_direct_gap_eV": 0.26, "density_g_per_cm3": 2.43, "volume_Å3_per_atom": 14.93, "magnetic_order": "ferromagnetic", "kind_of_order_is_decided_in_this_method": false, "net_moment_μB_per_formula_unit": 1.0, "dimensions_of_bonding": 3, "is_polar": true, "nearest_neighbours_Å": {"P–O": 1.5, "Sc–O": 2.06}, "neighbours": {"Sc": "6 O (1 at 2.06, 4 at 2.08 and 1 at 2.11 Å) [ScO₆ octahedron, angles 84 to 96°]", "P1 and P2": "4 O at 1.50 to 1.61 Å", "O1, O2, O3, O4, O6 and O7": "1 P at 1.50 to 1.52 Å and 1 Sc at 2.06 to 2.11 Å (P–O–Sc 136 to 157°)", "O5": "2 P at 1.60 and 1.61 Å (128° apart)"}, "lowest_mixture_of_other_formulas": [{"formula": "ScP3O9", "space_group": "I-43d", "share_of_atoms": 0.65, "formation_energy_eV_per_atom": -2.686, "structure_is_from": "the Materials Project"}, {"formula": "ScPO4", "space_group": "I4_1/amd", "share_of_atoms": 0.3, "formation_energy_eV_per_atom": -3.164, "structure_is_from": "the Materials Project"}, {"formula": "O2", "space_group": "C2/m", "share_of_atoms": 0.05, "formation_energy_eV_per_atom": -0.028, "structure_is_from": "the Materials Project"}], "energy_above_that_mixture_meV_per_atom": 125}, "notes_on_the_results": {"notes": ["DFT reaches this structure both by itself and after a learned potential has taken the relaxation's first steps. No distortion of lower symmetry was looked for, except any that an order of spins or orbitals brings, so the crystal may be unstable against one.", "The crystal's relaxation moved far from the starting structure.", "Through its 6 O, Sc shares corners with 6 P. Through its 4 O, each P shares corners with 3 Sc and 1 P (P–O–P 128°).", "The magnetic order is undecided, since the lowest states are too close to rank with confidence.", "The band gap is indirect, from Γ to the zone-boundary point k = (0.5, 0, 0). Both edges of the gap belong to the minority spin. The least direct gap within one spin lies at Γ. Here k is in the reciprocal axes of the conventional cell."]}, "run_times": {"relaxation_and_ground_state": ["The learned potential PET-MAD, first guess at the structure, which DFT may not use (20 atoms): 19 s on 4 vCPUs (Intel Xeon).", "r²SCAN single point, 5 runs (20 atoms): from 11 s to 45 s (both of those: 40 k-points, spin-polarised, light settings) on 4 vCPUs (AMD EPYC), summing to 99 s.", "r²SCAN single point, 22 runs (spin-polarised): from 10 s (20 atoms, 40 k-points, light settings) to 36 s (20 atoms, 160 k-points) on 16 vCPUs (AMD EPYC), summing to 6.9 min.", "r²SCAN relaxation, 2 runs (20 atoms, spin-polarised, 8 steps): 28 s (48 k-points) and 60 s (150 k-points) on 16 vCPUs (AMD EPYC).", "r²SCAN single point with band energies, 2 runs (20 atoms, 120 k-points, spin-polarised): 29 s (bands at 16 k-points) and 45 s (bands at 128 k-points) on 16 vCPUs (AMD EPYC).", "Together these used 2.7 vCPU-hours."]}}